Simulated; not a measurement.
{"formula": "MnSnO3", "space_group": "R-3", "property": "surface energy and band edges", "of": {"face": "(0 1 -1 2)", "termination": "O, with O at 0.13 Å and Mn at 0.36 Å beneath it as cut"}, "method": {"name": "r²SCAN+U (U = 1.7 eV on Mn) on a slab, with HSE06 for the band edges that are marked so", "program": "dft", "known_error": "Magnets with a gap are untested, and on ten faces of other crystals ionisation energies were on average 0.8 eV too low in r²SCAN and 0.4 eV off in HSE06, and up to 1.7 and 1.1 too low. No slab in those tests had a U."}, "notes": ["The slab was started in the crystal's magnetic order, and no other was tried at the face.", "The band edges are the crystal's own, and leave out the face's states in the gap.", "The moments are sizes, for each element's outermost atoms, however deep those lie. Each is within a sphere whose radius is about 0.4 of its atom's shortest bond, so a change in that bond at the face changes the value by that alone.", "The cut breaks 6.5 Mn–O (2.13 Å) and 6.5 Sn–O (2.04 Å) bonds per nm², for the two new faces together.", "With a U, the d or f electrons at a face may have several states, and no other was sought.", "The slab is bare and stoichiometric. A learned potential (PET-OMat) chose its cut and starting positions, from which r²SCAN+U relaxed it, with its middle held. A reconstruction may have been missed.", "The values leave out spin–orbit coupling.", "The remaining notes are on the crystal's structure and ground state.", "In our tests on oxides of divalent Mn or Ni, the gap in r²SCAN with a U was mostly too narrow, by up to 1.8 eV.", "r²SCAN+U can choose the wrong magnetic order, or give one to a crystal that really has none."], "structure": {"cell": {"a": 5.371, "c": 14.531}, "sites": [["Mn", "6c", 0, 0, 0.1376], ["Sn", "6c", 0, 0, 0.3486], ["O", "18f", 0.0172, 0.3089, 0.254]], "relaxed_in": "r²SCAN+U (U = 1.7 eV on Mn)", "starting_structure": "a measured one from the Crystallography Open Database", "slab": {"atoms": 50, "thickness_A": 19.6, "surface_cell": {"a": 5.37, "b": 5.75, "gamma": 90.0}}}, "values": {"surface_energy_J_per_m2": 1.29, "ionisation_energy_eV": 5.48, "electron_affinity_eV": 3.94, "ionisation_energy_hse06_eV": 6.05, "electron_affinity_hse06_eV": 3.6, "gap_at_face_eV": 1.21, "filled_surface_states_above_valence_top_eV": 0.34, "tensile_surface_stress_averaged_over_directions_N_per_m": 0.4, "outer_atoms_move_out_from_slab_middle_A": {"O": -0.05}, "moment_within_spheres_of_topmost_atoms_μB": {"Mn": 4.05}, "their_moment_within_spheres_in_the_crystal_μB": {"Mn": 4.21}}, "ground_state": {"method": "r²SCAN+U", "program": "dft", "energy_above_hull_meV_per_atom": 1, "magnetic_order": "antiferromagnetic"}, "run_times": {"this_property": ["The learned potential PET-OMat, first guess at the structure, which DFT may not use (10 atoms): 7 s on 4 vCPUs (AMD EPYC).", "The learned potential PET-OMat, screening and relaxations of candidate slabs, 3 runs (at most 96 atoms): from 48 s (1 face) to 2.6 min (14 faces) on 16 vCPUs, summing to 4.5 min.", "r²SCAN+U relaxation in a fixed cell, 6 runs (9 k-points, spin-polarised, cell with vacuum): from 21 s (30 atoms, 5 steps) to 1.7 min (60 atoms, 6 steps) on 16 vCPUs (AMD EPYC), summing to 4.5 min.", "r²SCAN+U single point, 8 runs (spin-polarised, cell with vacuum): from 15 s (30 atoms, 16 k-points) to 76 s (50 atoms, 16 k-points) on 16 vCPUs (AMD EPYC), summing to 4.9 min.", "r²SCAN+U single point, 4 runs (spin-polarised): from 25 s (10 atoms, 80 k-points) to 32 s (10 atoms, 112 k-points) on 4 vCPUs (AMD EPYC), summing to 1.9 min.", "r²SCAN+U single point with band energies, 3 runs (spin-polarised, cell with vacuum): from 61 s (50 atoms, 16 k-points, bands at 14 k-points) to 3.2 min (60 atoms, 12 k-points, bands at 29 k-points) on 16 vCPUs (AMD EPYC), summing to 6.7 min.", "r²SCAN+U single point with band energies (10 atoms, 4×4×4 k-mesh, bands at 1 k-point, spin-polarised): 14 s on 4 vCPUs (AMD EPYC).", "HSE06 single point with band energies (10 atoms, 4×4×4 k-mesh, bands at 1 k-point, spin-polarised): 28 s on 16 vCPUs (AMD EPYC).", "HSE06 single point, 3 runs (spin-polarised, cell with vacuum): from 10 min (30 atoms, 9 k-points) to 28 min (40 atoms, 6 k-points) on 16 vCPUs (AMD EPYC), summing to 55 min.", "Together these used 21 vCPU-hours.", "These runs were for 3 cuts of its faces together."]}}